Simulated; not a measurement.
{"series": "ZrO2 with 2n Y on cation sites and n anion vacancies, in a cell of 32 formula units, as a (001) film at -2% strain", "what_changes": "the number n", "about": "These values are gathered from the members' own records, and the series may have further members that aren't given here. A pair of members is compared in the methods that have both. The methods disagree on it if two put it in opposite orders, each by more than any stated margin, and it's otherwise too close to tell if one is within that margin. Signs are counted likewise. A percentage is null where the mean size is within the margin. Agreement between methods doesn't show that they're right.", "quantities": [{"quantity": "the monoclinic (P2₁/c) phase's energy over that of the polar phase in the film's named orientation, in meV per formula unit", "methods_and_checks": ["DFT, from structures that the learned potential PET-MAD proposed. Each semilocal functional has its own relaxations, and any other method is a single point on those of r²SCAN+rVV10. A film is a bulk cell, strained from its own composition's stress-free polar phase. This phase takes its lowest orientation on that plane in r²SCAN+rVV10, while the polar one that it's set against isn't turned. The other methods mostly keep that orientation, which needn't be their lowest. The nearest checks against measurements follow, for r²SCAN+rVV10. The tetragonal phase's energy over the monoclinic's at 0 K, against the heats of that change in hot HfO2 and ZrO2: 28% too high on 2 values (mark 30%); the change is 98% off. This missed our marks. Whether the dopants with which one lab found a high remanent polarisation (Y, La, Sr, Ba, Nd, Sm and Er) favour polar over monoclinic HfO2, at 6.25%, more than those with a low one (Al, Ga, In, Mg, Co and Ni): 42 of 42 pairs go the right way. This met our marks. The order within either group wasn't tested. Which way HfO2's phases move with more Y, Sr, Ba, Mg or Ce, against experiment: 5 of 6 go the right way. This met our marks. The wrong one is Mg's."], "members": [{"member": "n = 0 (Zr32O64)", "r²SCAN+rVV10": -26.5, "r²SCAN": -41.6, "PBEsol": -42.6, "LDA": -28.9, "HSE06": -49.4, "RPA@r²SCAN": -27.8}, {"member": "n = 1 (Zr30Y2O63)", "r²SCAN+rVV10": -10.1, "r²SCAN": -26.0, "PBEsol": -26.4, "LDA": -11.0, "HSE06": -35.3}, {"member": "n = 2 (Zr28Y4O62)", "note": "The polar phase isn't kept in LDA. Its own record lists a doubt. Of two searches for the stress-free polar phase, before any neutral vacancy was added, the less distorted cell was kept, which lay 15% of the way to another phase or variant. The other, at 28%, was 20 meV per formula unit lower in r²SCAN+rVV10.", "r²SCAN": -31.2, "PBEsol": -29.6, "HSE06": -40.0}]}, {"quantity": "the tetragonal (P4₂/nmc) phase's energy over that of the polar phase in the film's named orientation, in meV per formula unit", "methods_and_checks": ["DFT, from structures that the learned potential PET-MAD proposed. Each semilocal functional has its own relaxations, and any other method is a single point on those of r²SCAN+rVV10. A film is a bulk cell, strained from its own composition's stress-free polar phase. This phase takes its lowest orientation on that plane in r²SCAN+rVV10, while the polar one that it's set against isn't turned. The other methods mostly keep that orientation, which needn't be their lowest. The nearest checks against measurements follow, for r²SCAN+rVV10. The tetragonal phase's energy over the monoclinic's at 0 K, against the heats of that change in hot HfO2 and ZrO2: 28% too high on 2 values (mark 30%); the change is 98% off. This missed our marks. Whether the dopants with which one lab found a high remanent polarisation (Y, La, Sr, Ba, Nd, Sm and Er) favour polar over monoclinic HfO2, at 6.25%, more than those with a low one (Al, Ga, In, Mg, Co and Ni): 42 of 42 pairs go the right way. This met our marks. The order within either group wasn't tested. Which way HfO2's phases move with more Y, Sr, Ba, Mg or Ce, against experiment: 5 of 6 go the right way. This met our marks. The wrong one is Mg's."], "members": [{"member": "n = 0 (Zr32O64)", "r²SCAN+rVV10": 18.0, "r²SCAN": 23.3, "PBEsol": 15.4, "LDA": -4.6, "HSE06": 22.2, "RPA@r²SCAN": 14.2}, {"member": "n = 1 (Zr30Y2O63)", "r²SCAN+rVV10": -14.3, "r²SCAN": -6.6, "PBEsol": -14.9, "LDA": -38.1, "HSE06": -7.3}, {"member": "n = 2 (Zr28Y4O62)", "note": "The polar phase isn't kept in LDA. Its own record lists a doubt. Of two searches for the stress-free polar phase, before any neutral vacancy was added, the less distorted cell was kept, which lay 15% of the way to another phase or variant. The other, at 28%, was 20 meV per formula unit lower in r²SCAN+rVV10.", "r²SCAN": -54.0, "PBEsol": -60.7, "HSE06": -53.0}]}, {"quantity": "the best-oriented polar phase's energy over that of the polar phase in the film's named orientation, in meV per formula unit", "methods_and_checks": ["DFT, from structures that the learned potential PET-MAD proposed. Each semilocal functional has its own relaxations, and any other method is a single point on those of r²SCAN+rVV10. A film is a bulk cell, strained from its own composition's stress-free polar phase. This phase takes its lowest orientation on that plane in r²SCAN+rVV10, while the polar one that it's set against isn't turned. The other methods mostly keep that orientation, which needn't be their lowest. The nearest checks against measurements follow, for r²SCAN+rVV10. The tetragonal phase's energy over the monoclinic's at 0 K, against the heats of that change in hot HfO2 and ZrO2: 28% too high on 2 values (mark 30%); the change is 98% off. This missed our marks. Whether the dopants with which one lab found a high remanent polarisation (Y, La, Sr, Ba, Nd, Sm and Er) favour polar over monoclinic HfO2, at 6.25%, more than those with a low one (Al, Ga, In, Mg, Co and Ni): 42 of 42 pairs go the right way. This met our marks. The order within either group wasn't tested. Which way HfO2's phases move with more Y, Sr, Ba, Mg or Ce, against experiment: 5 of 6 go the right way. This met our marks. The wrong one is Mg's."], "members": [{"member": "n = 0 (Zr32O64)", "r²SCAN+rVV10": -23.3, "r²SCAN": -21.9, "PBEsol": -22.2, "LDA": -24.1, "HSE06": -19.8, "RPA@r²SCAN": -14.3}, {"member": "n = 1 (Zr30Y2O63)", "r²SCAN+rVV10": -24.4, "r²SCAN": -23.3, "PBEsol": -23.6, "LDA": -25.2, "HSE06": -21.3}, {"member": "n = 2 (Zr28Y4O62)", "note": "The polar phase isn't kept in LDA. Its own record lists a doubt. Of two searches for the stress-free polar phase, before any neutral vacancy was added, the less distorted cell was kept, which lay 15% of the way to another phase or variant. The other, at 28%, was 20 meV per formula unit lower in r²SCAN+rVV10.", "r²SCAN+rVV10": -24.7, "r²SCAN": -23.8, "PBEsol": -23.4, "HSE06": -22.5}], "agreement": {"margin": 2.0, "all methods": {"on_each_member's_sign": {"agree": 3, "disagree": 0}, "on_each_pair's_order": {"agree": 0, "disagree": 0, "too_close_to_tell": 3}}, "r²SCAN against r²SCAN+rVV10": {"on_each_member's_sign": {"agree": 3, "disagree": 0}, "on_each_pair's_order": {"agree": 0, "disagree": 0, "too_close_to_tell": 3}, "mean_difference": 1.13, "mean_absolute_difference_as_percent_of_the_mean_size": 4.7, "mean_absolute_difference_in_changes_between_members_as_percent_of_their_mean_size": null}, "PBEsol against r²SCAN+rVV10": {"on_each_member's_sign": {"agree": 3, "disagree": 0}, "on_each_pair's_order": {"agree": 0, "disagree": 0, "too_close_to_tell": 3}, "mean_difference": 1.07, "mean_absolute_difference_as_percent_of_the_mean_size": 4.4, "mean_absolute_difference_in_changes_between_members_as_percent_of_their_mean_size": null}, "HSE06 against r²SCAN+rVV10": {"on_each_member's_sign": {"agree": 3, "disagree": 0}, "on_each_pair's_order": {"agree": 0, "disagree": 0, "too_close_to_tell": 3}, "mean_difference": 2.93, "mean_absolute_difference_as_percent_of_the_mean_size": 12.2, "mean_absolute_difference_in_changes_between_members_as_percent_of_their_mean_size": null}, "LDA against r²SCAN+rVV10": {"on_each_member's_sign": {"agree": 2, "disagree": 0}, "on_each_pair's_order": {"agree": 0, "disagree": 0, "too_close_to_tell": 1}, "mean_difference": -0.8, "mean_absolute_difference_as_percent_of_the_mean_size": 3.4, "mean_absolute_difference_in_changes_between_members_as_percent_of_their_mean_size": null}}}, {"quantity": "the polar phase's gap, in eV", "methods_and_checks": ["DFT, from structures that the learned potential PET-MAD proposed. Each semilocal functional has its own relaxations, and any other method is a single point on those of r²SCAN+rVV10. A film is a bulk cell, strained from its own composition's stress-free polar phase. The gap counts a defect's level. The nearest checks against measurements follow. The HSE06 gap, against a film of Hf0.5Zr0.5O2: 6% too high on 1 value (mark 10%). This met our marks."], "members": [{"member": "n = 0 (Zr32O64)", "r²SCAN+rVV10": 4.37, "r²SCAN": 4.37, "PBEsol": 3.82, "LDA": 3.86, "HSE06": 5.49, "G₀W₀@r²SCAN": 5.78}, {"member": "n = 1 (Zr30Y2O63)", "r²SCAN+rVV10": 3.75, "r²SCAN": 3.81, "PBEsol": 3.34, "LDA": 3.32, "HSE06": 4.85}, {"member": "n = 2 (Zr28Y4O62)", "note": "The polar phase isn't kept in LDA. Its own record lists a doubt. Of two searches for the stress-free polar phase, before any neutral vacancy was added, the less distorted cell was kept, which lay 15% of the way to another phase or variant. The other, at 28%, was 20 meV per formula unit lower in r²SCAN+rVV10.", "r²SCAN+rVV10": 3.94, "r²SCAN": 3.96, "PBEsol": 3.49, "HSE06": 5.02}], "agreement": {"margin": 0.03, "all methods": {"on_each_member's_sign": {"agree": 3, "disagree": 0}, "on_each_pair's_order": {"agree": 3, "disagree": 0}}, "r²SCAN against r²SCAN+rVV10": {"on_each_member's_sign": {"agree": 3, "disagree": 0}, "on_each_pair's_order": {"agree": 3, "disagree": 0}, "mean_difference": 0.0267, "mean_absolute_difference_as_percent_of_the_mean_size": 0.7, "mean_absolute_difference_in_changes_between_members_as_percent_of_their_mean_size": 9.7}, "PBEsol against r²SCAN+rVV10": {"on_each_member's_sign": {"agree": 3, "disagree": 0}, "on_each_pair's_order": {"agree": 3, "disagree": 0}, "mean_difference": -0.47, "mean_absolute_difference_as_percent_of_the_mean_size": 11.7, "mean_absolute_difference_in_changes_between_members_as_percent_of_their_mean_size": 22.6}, "HSE06 against r²SCAN+rVV10": {"on_each_member's_sign": {"agree": 3, "disagree": 0}, "on_each_pair's_order": {"agree": 3, "disagree": 0}, "mean_difference": 1.1, "mean_absolute_difference_as_percent_of_the_mean_size": 27.4, "mean_absolute_difference_in_changes_between_members_as_percent_of_their_mean_size": 6.5}, "LDA against r²SCAN+rVV10": {"on_each_member's_sign": {"agree": 2, "disagree": 0}, "on_each_pair's_order": {"agree": 1, "disagree": 0}, "mean_difference": -0.47, "mean_absolute_difference_as_percent_of_the_mean_size": 11.6, "mean_absolute_difference_in_changes_between_members_as_percent_of_their_mean_size": 12.9}}}, {"quantity": "the barrier to uniform reversal by the tetragonal structure, in meV per formula unit", "methods_and_checks": ["DFT, from structures that the learned potential PET-MAD proposed. Each semilocal functional has its own relaxations, and any other method is a single point on those of r²SCAN+rVV10. A film is a bulk cell, strained from its own composition's stress-free polar phase. A barrier is its top over the starting state, so it leaves out the larger climb from any lower structure on the way. Barriers have no measured values. The nearest checks against measurements follow, for r²SCAN+rVV10. The steepest slope of a uniform reversal's energy against its polarisation, on the route where it's least, against the coercive fields along c of (111) HfO2 films with Ce, Y or Zr: 7.7 times as large on 5 values (mark 50%). This missed our marks. Films switch by nuclei and moving walls."], "members": [{"member": "n = 0 (Zr32O64)", "r²SCAN+rVV10": 46.6, "r²SCAN": 45.4, "PBEsol": 43.5, "LDA": 38.8, "HSE06": 42.7, "RPA@r²SCAN": 47.1}, {"member": "n = 1 (Zr30Y2O63)", "r²SCAN+rVV10": 32.0, "r²SCAN": 32.1, "PBEsol": 29.6, "LDA": 23.8, "HSE06": 30.0}, {"member": "n = 2 (Zr28Y4O62)", "note": "No value, as the reversed state relaxed to a structure nearer to the tetragonal phase."}], "agreement": {"margin": 2.0, "all methods": {"on_each_member's_sign": {"agree": 2, "disagree": 0}, "on_each_pair's_order": {"agree": 1, "disagree": 0}}, "r²SCAN against r²SCAN+rVV10": {"on_each_member's_sign": {"agree": 2, "disagree": 0}, "on_each_pair's_order": {"agree": 1, "disagree": 0}, "mean_difference": -0.55, "mean_absolute_difference_as_percent_of_the_mean_size": 1.7, "mean_absolute_difference_in_changes_between_members_as_percent_of_their_mean_size": 8.9}, "PBEsol against r²SCAN+rVV10": {"on_each_member's_sign": {"agree": 2, "disagree": 0}, "on_each_pair's_order": {"agree": 1, "disagree": 0}, "mean_difference": -2.75, "mean_absolute_difference_as_percent_of_the_mean_size": 7.0, "mean_absolute_difference_in_changes_between_members_as_percent_of_their_mean_size": 4.8}, "LDA against r²SCAN+rVV10": {"on_each_member's_sign": {"agree": 2, "disagree": 0}, "on_each_pair's_order": {"agree": 1, "disagree": 0}, "mean_difference": -8.0, "mean_absolute_difference_as_percent_of_the_mean_size": 20.4, "mean_absolute_difference_in_changes_between_members_as_percent_of_their_mean_size": 2.7}, "HSE06 against r²SCAN+rVV10": {"on_each_member's_sign": {"agree": 2, "disagree": 0}, "on_each_pair's_order": {"agree": 1, "disagree": 0}, "mean_difference": -2.95, "mean_absolute_difference_as_percent_of_the_mean_size": 7.5, "mean_absolute_difference_in_changes_between_members_as_percent_of_their_mean_size": 13.0}}}, {"quantity": "the barrier to uniform reversal across the cation planes, in meV per formula unit", "methods_and_checks": ["DFT, from structures that the learned potential PET-MAD proposed. Each semilocal functional has its own relaxations, and any other method is a single point on those of r²SCAN+rVV10. A film is a bulk cell, strained from its own composition's stress-free polar phase. A barrier is its top over the starting state, so it leaves out the larger climb from any lower structure on the way. Barriers have no measured values. The nearest checks against measurements follow, for r²SCAN+rVV10. The steepest slope of a uniform reversal's energy against its polarisation, on the route where it's least, against the coercive fields along c of (111) HfO2 films with Ce, Y or Zr: 7.7 times as large on 5 values (mark 50%). This missed our marks. Films switch by nuclei and moving walls."], "members": [{"member": "n = 0 (Zr32O64)", "note": "Its own record lists a doubt. In LDA the band across the cation planes settled on another way than in r²SCAN+rVV10, so its top (114.5 meV per formula unit) isn't counted as this route's barrier.", "r²SCAN+rVV10": 123.2, "r²SCAN": 132.4, "PBEsol": 130.0, "HSE06": 152.2, "RPA@r²SCAN": 143.8}, {"member": "n = 1 (Zr30Y2O63)", "r²SCAN+rVV10": 120.0, "r²SCAN": 130.8, "PBEsol": 120.4, "LDA": 119.7, "HSE06": 148.4}, {"member": "n = 2 (Zr28Y4O62)", "note": "No value, as the reversed state relaxed to a structure nearer to the tetragonal phase."}], "agreement": {"margin": 2.0, "all methods": {"on_each_member's_sign": {"agree": 2, "disagree": 0}, "on_each_pair's_order": {"agree": 0, "disagree": 0, "too_close_to_tell": 1}}, "r²SCAN against r²SCAN+rVV10": {"on_each_member's_sign": {"agree": 2, "disagree": 0}, "on_each_pair's_order": {"agree": 0, "disagree": 0, "too_close_to_tell": 1}, "mean_difference": 10.0, "mean_absolute_difference_as_percent_of_the_mean_size": 8.2, "mean_absolute_difference_in_changes_between_members_as_percent_of_their_mean_size": 50.0}, "PBEsol against r²SCAN+rVV10": {"on_each_member's_sign": {"agree": 2, "disagree": 0}, "on_each_pair's_order": {"agree": 1, "disagree": 0}, "mean_difference": 3.6, "mean_absolute_difference_as_percent_of_the_mean_size": 3.0, "mean_absolute_difference_in_changes_between_members_as_percent_of_their_mean_size": 200.0}, "HSE06 against r²SCAN+rVV10": {"on_each_member's_sign": {"agree": 2, "disagree": 0}, "on_each_pair's_order": {"agree": 1, "disagree": 0}, "mean_difference": 28.7, "mean_absolute_difference_as_percent_of_the_mean_size": 23.6, "mean_absolute_difference_in_changes_between_members_as_percent_of_their_mean_size": 18.7}}}, {"quantity": "the barrier on the lowest free path found, in meV per formula unit", "methods_and_checks": ["DFT, from structures that the learned potential PET-MAD proposed. Each semilocal functional has its own relaxations, and any other method is a single point on those of r²SCAN+rVV10. A film is a bulk cell, strained from its own composition's stress-free polar phase. A barrier is its top over the starting state, so it leaves out the larger climb from any lower structure on the way. On a free path the rows of atoms needn't reverse in step, so its barrier depends on the cell's size. The main method is r²SCAN+rVV10. The other methods have only the saddle that is highest in the main one. Barriers have no measured values. The nearest checks against measurements follow, for r²SCAN+rVV10. The steepest slope of a uniform reversal's energy against its polarisation, on the route where it's least, against the coercive fields along c of (111) HfO2 films with Ce, Y or Zr: 7.7 times as large on 5 values (mark 50%). This missed our marks. Films switch by nuclei and moving walls."], "members": [{"member": "n = 0 (Zr32O64)", "note": "Its own record lists a doubt. In PET-MAD the free path passes through a structure 31 meV per formula unit below both polar states. The barrier that is given counts from the start, and the climb out of that structure is larger.", "r²SCAN+rVV10": 27.7, "r²SCAN": 27.8, "PBEsol": 25.8, "LDA": 29.5, "HSE06": 31.3}, {"member": "n = 1 (Zr30Y2O63)", "r²SCAN+rVV10": 25.5, "r²SCAN": 26.3, "PBEsol": 23.4, "LDA": 17.3, "HSE06": 24.7}, {"member": "n = 2 (Zr28Y4O62)", "note": "No value, for a reason that its own record gives."}], "agreement": {"margin": 2.0, "all methods": {"on_each_member's_sign": {"agree": 2, "disagree": 0}, "on_each_pair's_order": {"agree": 0, "disagree": 0, "too_close_to_tell": 1}}, "r²SCAN against r²SCAN+rVV10": {"on_each_member's_sign": {"agree": 2, "disagree": 0}, "on_each_pair's_order": {"agree": 0, "disagree": 0, "too_close_to_tell": 1}, "mean_difference": 0.45, "mean_absolute_difference_as_percent_of_the_mean_size": 1.7, "mean_absolute_difference_in_changes_between_members_as_percent_of_their_mean_size": 31.8}, "PBEsol against r²SCAN+rVV10": {"on_each_member's_sign": {"agree": 2, "disagree": 0}, "on_each_pair's_order": {"agree": 1, "disagree": 0}, "mean_difference": -2.0, "mean_absolute_difference_as_percent_of_the_mean_size": 7.5, "mean_absolute_difference_in_changes_between_members_as_percent_of_their_mean_size": 9.1}, "LDA against r²SCAN+rVV10": {"on_each_member's_sign": {"agree": 2, "disagree": 0}, "on_each_pair's_order": {"agree": 1, "disagree": 0}, "mean_difference": -3.2, "mean_absolute_difference_as_percent_of_the_mean_size": 18.8, "mean_absolute_difference_in_changes_between_members_as_percent_of_their_mean_size": 454.5}, "HSE06 against r²SCAN+rVV10": {"on_each_member's_sign": {"agree": 2, "disagree": 0}, "on_each_pair's_order": {"agree": 1, "disagree": 0}, "mean_difference": 1.4, "mean_absolute_difference_as_percent_of_the_mean_size": 8.3, "mean_absolute_difference_in_changes_between_members_as_percent_of_their_mean_size": 200.0}}}, {"quantity": "the polarisation that reverses by the tetragonal structure, in μC/cm²", "methods_and_checks": ["DFT, from structures that the learned potential PET-MAD proposed. Each semilocal functional has its own relaxations, and any other method is a single point on those of r²SCAN+rVV10. A film is a bulk cell, strained from its own composition's stress-free polar phase. The nearest checks against measurements follow, for r²SCAN+rVV10. The polarisation by the tetragonal route, against spontaneous ones inferred from Y-doped HfO2 films: 12% off on 3 values (mark 20%). This met our marks. That polarisation, against √3 times the remanent one of (111) HfO2 films with Ce, Y or Zr: 2.1 times as large on 5 values (mark 20%); the changes are 46% off; 2 of 2 go the right way. This missed our marks. A remanent value counts only the part of a film that is polar and switches."], "members": [{"member": "n = 0 (Zr32O64)", "r²SCAN+rVV10": 60.7, "r²SCAN": 59.1, "PBEsol": 61.0, "LDA": 62.0}, {"member": "n = 1 (Zr30Y2O63)", "r²SCAN+rVV10": 53.6, "r²SCAN": 52.3, "PBEsol": 54.0, "LDA": 54.1}, {"member": "n = 2 (Zr28Y4O62)", "note": "No value, as the reversed state relaxed to a structure nearer to the tetragonal phase."}], "agreement": {"margin": 0.3, "all methods": {"on_each_member's_sign": {"agree": 2, "disagree": 0}, "on_each_pair's_order": {"agree": 1, "disagree": 0}}, "r²SCAN against r²SCAN+rVV10": {"on_each_member's_sign": {"agree": 2, "disagree": 0}, "on_each_pair's_order": {"agree": 1, "disagree": 0}, "mean_difference": -1.45, "mean_absolute_difference_as_percent_of_the_mean_size": 2.5, "mean_absolute_difference_in_changes_between_members_as_percent_of_their_mean_size": 4.2}, "PBEsol against r²SCAN+rVV10": {"on_each_member's_sign": {"agree": 2, "disagree": 0}, "on_each_pair's_order": {"agree": 1, "disagree": 0}, "mean_difference": 0.35, "mean_absolute_difference_as_percent_of_the_mean_size": 0.6, "mean_absolute_difference_in_changes_between_members_as_percent_of_their_mean_size": 1.4}, "LDA against r²SCAN+rVV10": {"on_each_member's_sign": {"agree": 2, "disagree": 0}, "on_each_pair's_order": {"agree": 1, "disagree": 0}, "mean_difference": 0.9, "mean_absolute_difference_as_percent_of_the_mean_size": 1.6, "mean_absolute_difference_in_changes_between_members_as_percent_of_their_mean_size": 11.3}}}, {"quantity": "the polarisation that reverses across the cation planes, in μC/cm²", "methods_and_checks": ["DFT, from structures that the learned potential PET-MAD proposed. Each semilocal functional has its own relaxations, and any other method is a single point on those of r²SCAN+rVV10. A film is a bulk cell, strained from its own composition's stress-free polar phase. The nearest checks against measurements follow, for r²SCAN+rVV10. The polarisation by the tetragonal route, against spontaneous ones inferred from Y-doped HfO2 films: 12% off on 3 values (mark 20%). This met our marks. That polarisation, against √3 times the remanent one of (111) HfO2 films with Ce, Y or Zr: 2.1 times as large on 5 values (mark 20%); the changes are 46% off; 2 of 2 go the right way. This missed our marks. A remanent value counts only the part of a film that is polar and switches."], "members": [{"member": "n = 0 (Zr32O64)", "r²SCAN+rVV10": 64.4, "PBEsol": 64.7, "LDA": 65.6}, {"member": "n = 1 (Zr30Y2O63)", "r²SCAN+rVV10": 65.6, "r²SCAN": 66.4, "PBEsol": 65.9, "LDA": 67.4}, {"member": "n = 2 (Zr28Y4O62)", "note": "No value, as the reversed state relaxed to a structure nearer to the tetragonal phase."}]}]}